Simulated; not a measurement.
{"formula": "VPd2Au", "space_group": "Cmcm", "property": "magnetocrystalline anisotropy and orbital moments", "method": {"name": "r²SCAN with spin–orbit coupling, in the projected form, by second variation, summed by tetrahedra", "program": "dft", "known_error": "On 20 ferromagnetic metals in our tests, given their measured structures and orders, it had the measured easy direction for 16 and the anisotropy constant within a factor of two for 10, but another order can reverse its sign. r²SCAN has no unique form for spins that can tilt. On 60 random magnets with small cells, in the DFT code but with smearing, older PAW data and coarser k-meshes, the spin–orbit part in its multicollinear form, which we trust less, differed from the projected form's by a median of 21%, and had the other sign for 6. In the projected form, second variation came within 10% of self-consistent runs for 56 of the 58 of those that had both."}, "notes": ["With so heavy an element, second variation can be a third off a self-consistent result.", "The anisotropy is for 0 K, and includes the dipolar energy. We haven't tested the orbital moments against measurements.", "The remaining notes are on the crystal's structure and ground state.", "r²SCAN can give a metal moments that are too large, or that the real one lacks, and can choose the wrong order."], "structure": {"cell": {"a": 5.593, "b": 9.538, "c": 4.592}, "sites": [["V", "4c", 0, 0.1607, 0.25], ["Pd", "8g", 0.2459, 0.914, 0.25], ["Au", "4c", 0, 0.6654, 0.25]], "relaxed_in": "r²SCAN", "starting_structure": "a calculated one from the Alexandria database"}, "values": {"anisotropy_constant_MJ_per_m3": 0.086, "anisotropy_energy_meV_per_magnetic_atom": 0.033, "easy_axis": "a", "hard_axis": "c", "direction_is_clear_of_the_k_point_error": false, "orbital_moments_μB": {"spins along a": {"V": 0.027, "Pd": 0.002}, "spins along b": {"V": 0.015, "Pd": 0.011}}}, "ground_state": {"method": "r²SCAN", "program": "dft", "energy_above_hull_meV_per_atom": 0, "magnetic_order": "antiferromagnetic"}, "notes_on_the_results": {"notes": ["In the calculated order, spins are opposed in all of the V–V pairs at 3.83 Å and in all at 4.00 Å. The real crystal's pattern can be another.", "Spin–orbit coupling is added to the collinear state by second variation. In r²SCAN the spin moments within atomic spheres are V ±2.05 μB.", "The easiest direction comes out as a. Spins along b cost 0.033 meV per magnetic atom more, and along c, the hardest, 0.070. The barrier between the first two is K = 0.086 MJ/m³, to within about 0.118 from the k-points and how they are summed. K is too near its error, so which direction is easier isn't settled.", "In meV per magnetic atom, the energy along b less that along a is made of +0.071 from spin–orbit coupling in second variation with smearing, −0.039 from removing the smearing and +0.001 from the dipolar fields between the atoms (without a sample's shape). Half the change in each element's spin–orbit energy is V −0.089, Pd −0.028, Au +0.213. That splits what two elements cause together equally between them, and would add up to the first part if second order were exact. The shares leave out what removing the smearing adds, so they are at best a rough guide to which element causes the anisotropy.", "Orbital moments are means over a site's atoms, projected on orthogonalised (Löwdin) atomic orbitals, in second variation, and positive where parallel to the atom's spin.", "The dipolar part is summed over the spin density of the run without spin–orbit coupling. It leaves out each atom's field on itself, taking an atom to be all the points that lie nearest to it.", "In its projected form, r²SCAN sees the spin density only along the direction that is being tested, so a tilt of the spins away from that direction has no exchange field.", "By the DFT code's own check, the state without spin–orbit coupling may be unstable. No lower one was sought, and it could have another anisotropy.", "The finest k-mesh has 10,584 points. The directions' energies are summed on it by tetrahedra, which have no smearing but converge more slowly with the k-mesh. The density, the spin and orbital moments and the elements' shares have a Gaussian smearing of 0.1 eV. The PAW data and the cutoff, of 462 eV, are the defaults of the DFT code."]}, "run_times": {"this_property": ["r²SCAN single point (8 atoms, 392 k-points, spin-polarised): 46 s on 8 vCPUs (Intel Xeon).", "NumPy and SciPy, dipolar sum over the spin density: 4 s on 8 vCPUs (Intel Xeon).", "r²SCAN single point with force-theorem magnetic anisotropy, continued from the converged state, 2 runs (8 atoms, 392 k-points, spin-polarised): 8.5 min (3,136-point k-mesh for the non-self-consistent bands) and 15 min (10,584-point k-mesh for the non-self-consistent bands) on 8 vCPUs (Intel Xeon).", "Together these used 3.2 vCPU-hours."]}}